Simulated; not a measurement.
{"formula": "La5Cu4As4O4Cl2", "space_group": "I4/mmm", "property": "relaxed structure and formation energy", "method": {"name": "r²SCAN", "program": "dft", "known_error": "On compounds other than oxides and halides in our tests, it missed measured formation enthalpies by 0.06 eV per atom and volumes by 1.6% on average. Its competing phases and elements may have used any of our builds. Put on one zero, their energies agreed within 0.13 meV per atom in nine of ten, but about one magnetic run in fifty ended in another state."}, "notes": ["A learned potential took the relaxation's first steps, and DFT finished it. No distortion of lower symmetry was looked for, except any that an order of spins or orbitals brings, so the crystal may be unstable against one.", "The hull is built from a list of measured and predicted phases of these elements, in the same method. Most of those were relaxed by a learned potential and then loosely by DFT, which in a few left the potential's cell as it was.", "In our tests the cohesive energies of 22 transition metals missed by 0.4 eV per atom on average, and a compound carries its elements' errors in proportion.", "The states at the Fermi level are averaged over about 0.1 eV.", "A label such as La1 counts that element's sites, in the structure's order.", "Our list of phases has no other structure of this formula, so none was compared.", "r²SCAN binds monovalent Cu in oxides too weakly against divalent Cu and the metal, by about 0.1 eV for each Cu atom in our test against measurement. So it makes Cu₂O unstable against CuO and Cu, though the real one is stable."], "values": {"formation_energy_eV_per_atom": -2.144, "energy_above_hull_meV_per_atom": 0, "cohesive_energy_eV_per_atom": 5.34, "band_gap_eV": 0.0, "states_at_fermi_level_per_eV_per_atom": 0.15, "unenhanced_sommerfeld_coefficient_mJ_per_K2_per_mol_of_atoms": 0.36, "density_g_per_cm3": 6.49, "volume_Å3_per_atom": 18.62, "magnetic_order": "none", "dimensions_of_bonding": 3, "is_polar": false, "nearest_neighbours_Å": {"La–O": 2.38, "Cu–As": 2.42, "La–As": 3.18, "La–Cl": 3.19}, "neighbours": {"La1": "8 As at 3.18 Å and 8 Cu at 3.41 Å [2 more As at 4.01 Å]", "La2": "4 O at 2.39 Å and 5 Cl (1 at 3.19 and 4 at 3.20 Å)", "La3": "4 O at 2.38 Å and 4 As at 3.41 Å", "Cu": "4 As (2 at 2.42 and 2 at 2.49 Å), 4 Cu at 2.90 Å and 2 La at 3.41 Å [CuAs₄ tetrahedron, angles 108 to 116°]", "As1": "4 Cu at 2.42 Å and 4 La at 3.41 Å", "As2": "4 Cu at 2.49 Å, 1 As at 2.61 Å and 4 La at 3.18 Å", "O": "4 La (2 at 2.38 and 2 at 2.39 Å)", "Cl": "5 La (1 at 3.19 and 4 at 3.20 Å)"}, "shortest_distances_of_other_pairs_Å": {"La–La": 3.78}, "lowest_mixture_of_other_formulas": [{"formula": "La3Cu4As4O2", "space_group": "I4/mmm", "share_of_atoms": 0.684, "formation_energy_eV_per_atom": -1.514, "structure_is_by_analogy": true}, {"formula": "LaOCl", "space_group": "P4/nmm", "share_of_atoms": 0.316, "formation_energy_eV_per_atom": -3.51, "structure_is_from": "the Materials Project"}], "energy_above_that_mixture_meV_per_atom": 0}, "structure": {"cell": {"a": 4.108, "c": 41.934}, "sites": [["La", "2a", 0, 0, 0], ["La", "4e", 0, 0, 0.1959], ["La", "4e", 0, 0, 0.3619], ["Cu", "8g", 0, 0.5, 0.0648], ["As", "4e", 0, 0, 0.0955], ["As", "4e", 0, 0, 0.4689], ["O", "8g", 0, 0.5, 0.1669], ["Cl", "4e", 0, 0, 0.2719]], "relaxed_in": "r²SCAN", "before_relaxation": {"source": "a calculated one from the Materials Project", "space_group": "I4/mmm", "cell": {"a": 4.132, "c": 42.011}, "sites": [["La", "2a", 0, 0, 0], ["La", "4e", 0, 0, 0.1959], ["La", "4e", 0, 0, 0.3614], ["Cu", "8g", 0, 0.5, 0.0645], ["As", "4e", 0, 0, 0.0958], ["As", "4e", 0, 0, 0.4697], ["O", "8g", 0, 0.5, 0.1672], ["Cl", "4e", 0, 0, 0.2716]]}}, "notes_on_the_results": {"notes": ["Through its 8 As, La1 shares faces with 4 La, edges with 4 La and 8 Cu, and corners with 16 Cu. Through its 4 O and 5 Cl, La2 shares faces with 4 La, edges with 8 La, and corners with 4 La. Through its 4 As and 4 O, La3 shares faces with 4 La, edges with 4 La and 4 Cu, and corners with 4 La and 8 Cu. Through its 4 As, Cu shares edges with 4 La and 4 Cu, and corners with 8 La and 4 Cu (Cu–As–Cu 111 to 116°).", "The formation energy is relative to double hcp La, fcc Cu, black As (not its usual form), O₂ molecules and Cl₂ molecules.", "The relaxed crystal is itself among the listed phases, one from the Materials Project, and the Materials Project or the COD lists a sample in its space group.", "No lower state came from starting with parallel spins."]}, "run_times": {"relaxation_and_ground_state": ["r²SCAN single point, 5 runs (19 atoms): from 16 s (121 k-points, light settings) to 75 s (121 k-points, spin-polarised, light settings) on 4 vCPUs, summing to 3.3 min.", "r²SCAN relaxation (19 atoms, 121 k-points, 7 steps): 19 s on 16 vCPUs (AMD EPYC).", "r²SCAN relaxation (19 atoms, 288 k-points, 5 steps): 4 s on one H100 GPU.", "r²SCAN single point with band energies (19 atoms, 121 k-points, bands at 79 k-points): 39 s on 4 vCPUs (Intel Xeon 6975P-C).", "Together these used 21 vCPU-minutes and 4 s of an H100."]}}